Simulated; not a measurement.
{"formula": "Ca2RuN2", "space_group": "C2/m", "property": "plasma frequency and Fermi velocity", "method": {"name": "r²SCAN", "program": "The DFT code and BoltzTraP2 26.3.1", "known_error": "In our tests on 28 metals, its plasma frequencies missed the measured ones by 13% in the median and were mostly too high, most of all in the magnets Fe and FeSn, at 1.7 and 2.6 times the measured."}, "notes": ["BoltzTraP2 interpolated the bands from 1359 irreducible k-points. The sums over the Fermi surface are at 300 K, without spin–orbit coupling. The plasma frequency is Drude's, unscreened. All electrons are taken to have one mean free path λ, which isn't calculated. Correlations that make electrons heavier are left out.", "These are the figures of the magnetic order that is given, and can change much with that order.", "The remaining notes are on the crystal's structure and ground state.", "r²SCAN can give a metal moments that are too large, or that the real one lacks, and can choose the wrong order."], "caution": "The crystal's structure or ground state is in some doubt; see the notes after the results.", "values": {"plasma_frequency_eV": 1.01, "rms_fermi_velocity_1e5_m_per_s": 1.24, "resistivity_times_mean_free_path_1e-16_ohm_m2": 65.4, "lowest_plasma_frequency_eV": 0.93, "highest_plasma_frequency_eV": 1.07, "resistivity_times_mean_free_path_along_best_axis_1e-16_ohm_m2": 59.0, "resistivity_times_mean_free_path_along_worst_axis_1e-16_ohm_m2": 79.6}, "structure": {"cell": {"a": 10.937, "b": 4.949, "c": 6.662, "beta": 118.84}, "sites": [["Ca", "4i", 0.0299, 0, 0.2677], ["Ca", "4i", 0.3211, 0, 0.8886], ["Ru", "4i", 0.3657, 0, 0.3752], ["N", "4i", 0.1833, 0, 0.1114], ["N", "4i", 0.4882, 0, 0.7175]], "relaxed_in": "r²SCAN", "starting_structure": "a calculated one from the Alexandria database"}, "ground_state": {"method": "r²SCAN", "program": "dft", "energy_above_hull_meV_per_atom": 84, "magnetic_order": "antiferromagnetic"}, "notes_on_the_results": {"notes": ["The plasma frequency is 1.07 eV at 16° from c, 1.03 along b and 0.93 at 16° from the normal to the bc plane, with a root mean square of 1.01. On their own k-mesh, these sums have 0.40 states per eV and atom at the Fermi level.", "The resistivity times λ is 59.0 × 10⁻¹⁶ Ω m² along b, 61.2 at 17° from c and 79.6 at 17° from the normal to the bc plane, with a harmonic mean of 65.4.", "The remaining notes are on the crystal's structure and ground state.", "The ground state leaves out spin–orbit coupling, which is strong on Ru, and can change or remove the moments, and with them the order and any gap."]}, "run_times": {"this_property": ["r²SCAN single point with band energies, 9 runs (20 atoms, 280 k-points, spin-polarised): from 40 s (bands at 184 k-points) to 76 s (bands at 453 k-points) on 16 vCPUs, summing to 8.8 min.", "BoltzTraP2, band interpolation and Boltzmann transport, 4 runs (20 atoms, 14 bands): from 3 s (184 irreducible k-points) to 10 s (1,359 irreducible k-points) on 4 vCPUs (AMD EPYC), summing to 21 s.", "Together these used 2.4 vCPU-hours."]}}